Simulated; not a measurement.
{"material": "amorphous SiO₂/largely crystalline HfO₂ with an oxide layer of 75% Pb and 25% Sm", "family": "dipole layers between amorphous silica and largely crystalline hafnia", "design": {"dopant": "Pb", "codopant": "Sm", "share": 25}, "added_cations_1e14_per_cm2": {"Pb": 5.44, "Sm": 1.81}, "method": "Learned potentials made this structure. NEP89 quenched the two films, and PET-MAD relaxed them, and then, with every mass set to 25 u, melted the middle of the stack at 5000 K, held it at 3200 K for 4.5 ps, cooled it to 1400 K in 9 ps and then to 100 K, and relaxed it. r²SCAN in our DFT code at 500 eV (PAW, Γ point, dipole correction) then relaxed it for up to 12 steps, towards 0.12 eV/Å. Atoms tagged 0 stayed where the potentials put them, and those tagged 2 moved as one body. The undoped stacks' and crystalline oxides' values were calculated beforehand in our DFT code, with the same PAW files. A threshold shift is the vacuum step of a blank, which is the same stack with a layer of HfO₂, less this stack's. The learned potential is poor for open 4f shells, so it melted Y in place of Sm, and only the DFT relaxation tells the two apart. There Sm is trivalent, with its 4f electrons held in the core, so their levels are left out of the gap.", "check_against_measurements": "This method missed its check: for six elements, differences between mean shifts were 0.32 V off, where 0.25 was allowed and predicting no change gives 0.44. That supports a large change's direction, and not its size. The other quantities are unchecked. No measured shift was compared for Pb. No measured shift was compared for Sm.", "limits": "There is no silicon channel, gate metal or fixed charge, and the layer was put at the interface by hand. The potentials have no explicit long-range electrostatics. PET-MAD's energies favour large dipoles more than r²SCAN's do, so it probably exaggerates differences between layers. The slab's free faces can set its gap. The melt's height is fixed by an assumed volume for each oxide, which the added thickness mostly repeats.", "note": "This is one small glass. Its step scatters from glass to glass by 0.6 to 1.2 V, depending on the layer, so only the mean of many is a prediction. A state's shares are as our DFT code divides it among the atoms, and another division would give other shares.", "caution": "Some of these results are doubtful; see the notes after them.", "zero_of_the_shifts": "The blank only adds HfO₂ to HfO₂, which should shift nothing, yet its vacuum step lies 0.26 ± 0.05 V from that of the stack with no layer, for an unknown cause. So the zero of these shifts is unsure by about that much, and those from the blank were mostly more negative than the measured ones.", "threshold_shift_of_all_cells_V": {"mean": -0.701, "standard_error": 0.072, "cells": 126, "mean_from_the_stack_with_no_layer": -0.436}, "r2SCAN": {"vacuum_step_hafnia_less_silica_eV": 0.382, "slab_gap_eV": 2.375, "highest_filled_state_shares": {"Si": 0.0, "O": 0.78, "Hf": 0.04, "Pb": 0.17, "Sm": 0.0}, "lowest_empty_state_shares": {"Si": 0.05, "O": 0.4, "Hf": 0.0, "Pb": 0.55, "Sm": 0.0}, "threshold_shift_V": -2.357, "largest_force_left_eV_per_angstrom": 0.091, "dopants": {"Pb": {"effective_coordination_number": 2.89, "oxygen_bond_angstrom": 2.299, "share_of_its_oxygens_on_Si": 0.59, "share_of_its_oxygens_on_Hf": 0.41}, "Sm": {"effective_coordination_number": 6.13, "oxygen_bond_angstrom": 2.389, "share_of_its_oxygens_on_Si": 0.25, "share_of_its_oxygens_on_Hf": 0.83}}, "Si_O_Si_bridges": 43, "oxygens_on_one_Si": 10, "O_O_bonds": 0}, "structure_from_the_learned_potentials": {"cell_angstrom": [10.5, 10.5, 30.0], "elements": "Si Si O O O Si O Si Si O O Si O O Si O O O O O O Si O O Si Si Si Si O O O Si O O O O Si O Si O O O O O Si O O O Si O O Si O Si O O Si O O O Si O Si O O O O O Si O Si O O O O Hf O Hf O Hf O O Hf O Hf Hf O O Hf O O O Hf O Hf O Hf O O O Hf O Hf O Hf Hf O Hf O O O O O O O O O O O O Hf O O O O Hf Hf O O Hf O O O Hf Hf Hf O Hf O O Hf O O O O Pb O O O Pb Pb Sm O O O O Pb Pb Pb O Sm", "tags": "01101100010001111011011010111101100111011111110010010011101000001100010021211111222212222112121221111122111221211121212122121212122221222111221111111111111111111", "positions_angstrom": [[5.265, 9.789, 6.492], [7.557, 5.753, 9.493], [0.93, 5.931, 14.161], [4.364, 3.748, 6.897], [8.634, 5.256, 10.609], [0.815, 6.477, 12.649], [2.082, 4.79, 7.547], [4.171, 7.804, 8.505], [0.012, 1.104, 7.219], [4.431, 1.22, 12.469], [4.382, 6.175, 8.225], [0.307, 8.926, 6.227], [2.952, 1.602, 7.702], [9.605, 0.91, 14.534], [8.94, 8.338, 11.724], [3.963, 2.316, 14.874], [6.66, 5.392, 12.442], [5.263, 8.869, 7.869], [5.951, 3.149, 13.474], [9.263, 9.862, 12.316], [6.665, 4.502, 9.017], [3.414, 7.088, 11.32], [1.8, 2.935, 9.387], [0.81, 10.486, 6.33], [9.622, 9.872, 14.034], [8.231, 9.89, 6.464], [2.05, 10.14, 14.316], [6.317, 6.828, 11.802], [3.111, 5.581, 10.783], [1.891, 0.712, 13.016], [0.596, 0.721, 8.717], [5.137, 1.813, 13.861], [3.605, 4.878, 13.218], [3.448, 6.298, 5.856], [4.139, 8.991, 5.566], [7.414, 7.974, 12.167], [2.906, 1.379, 11.935], [7.068, 2.936, 11.08], [2.056, 1.378, 9.035], [2.056, 7.432, 12.138], [9.181, 8.336, 10.095], [0.649, 9.296, 14.21], [6.473, 6.742, 10.183], [0.57, 5.206, 11.614], [10.049, 4.43, 10.632], [2.516, 2.964, 11.871], [1.498, 8.148, 5.436], [10.365, 4.466, 9.024], [7.094, 3.829, 12.607], [6.758, 9.815, 5.806], [2.825, 8.132, 7.647], [5.921, 3.394, 9.946], [8.307, 6.558, 8.317], [2.994, 7.885, 6.039], [3.76, 8.042, 10.042], [2.698, 0.762, 10.399], [3.45, 4.301, 11.748], [8.932, 0.849, 6.856], [9.941, 7.333, 12.459], [9.318, 9.075, 5.538], [3.603, 5.219, 7.117], [0.397, 2.699, 7.108], [4.455, 2.186, 7.503], [5.073, 0.924, 6.666], [4.77, 3.817, 10.939], [10.006, 2.879, 11.151], [5.297, 2.321, 8.902], [10.45, 8.149, 7.646], [1.056, 3.74, 8.217], [4.806, 7.247, 12.194], [9.045, 8.014, 8.475], [8.076, 9.159, 7.897], [2.073, 5.661, 24.504], [6.882, 10.023, 18.763], [9.068, 5.661, 24.501], [9.001, 8.776, 18.61], [2.019, 6.909, 20.023], [3.862, 5.822, 20.295], [0.029, 1.99, 19.139], [7.111, 0.562, 20.452], [9.062, 2.851, 24.56], [2.067, 0.41, 24.51], [0.319, 1.702, 24.138], [0.323, 0.449, 22.555], [9.076, 3.488, 18.74], [9.075, 9.54, 23.041], [9.073, 0.412, 24.512], [0.319, 3.175, 22.752], [3.82, 6.951, 24.136], [3.335, 1.546, 18.704], [0.356, 4.591, 18.818], [5.57, 8.1, 24.563], [7.457, 6.04, 20.344], [5.566, 0.41, 24.497], [5.514, 8.392, 19.279], [7.328, 0.443, 22.554], [2.071, 4.288, 23.033], [3.824, 4.198, 19.006], [2.063, 4.51, 20.895], [2.038, 9.747, 20.981], [5.726, 3.305, 19.189], [2.022, 1.778, 20.706], [9.066, 4.286, 23.035], [7.306, 5.697, 22.554], [0.358, 5.838, 20.437], [3.681, 0.463, 20.404], [8.512, 3.721, 13.273], [5.563, 4.29, 23.037], [2.073, 2.853, 24.561], [5.626, 7.039, 20.76], [2.07, 8.103, 24.562], [0.439, 9.813, 18.749], [9.312, 7.129, 20.264], [5.544, 9.738, 20.95], [7.325, 8.421, 22.752], [7.644, 2.165, 19.382], [5.566, 5.658, 24.515], [9.009, 10.094, 20.706], [3.808, 0.441, 22.549], [9.057, 4.544, 20.848], [5.571, 9.532, 23.033], [5.563, 2.851, 24.561], [9.9, 7.555, 17.394], [3.821, 8.417, 22.744], [7.309, 7.498, 18.804], [3.815, 1.701, 24.13], [2.004, 3.141, 19.156], [3.817, 3.165, 22.736], [5.634, 4.55, 20.862], [7.32, 6.95, 24.138], [0.323, 8.421, 22.741], [0.325, 5.698, 22.549], [7.313, 3.171, 22.742], [0.477, 0.416, 20.445], [0.323, 6.954, 24.132], [2.072, 9.539, 23.035], [3.825, 5.694, 22.552], [3.68, 1.464, 16.732], [1.892, 2.746, 17.069], [4.297, 6.903, 18.602], [7.316, 1.704, 24.132], [9.075, 8.101, 24.564], [8.952, 2.603, 16.974], [7.332, 4.674, 18.794], [3.804, 9.485, 19.047], [8.766, 1.2, 10.598], [6.179, 0.738, 14.474], [8.617, 8.823, 14.681], [2.012, 0.381, 15.783], [9.197, 6.809, 15.508], [10.431, 2.904, 13.761], [7.07, 0.947, 16.812], [8.855, 10.228, 17.19], [5.506, 2.461, 17.347], [5.378, 1.748, 20.439], [3.36, 9.273, 14.134], [2.837, 4.816, 15.214], [5.375, 9.065, 14.893], [2.231, 8.148, 18.113], [4.932, 10.395, 16.619], [0.099, 1.023, 17.01]]}, "structure_after_r2SCAN": {"cell_angstrom": [10.5, 10.5, 30.0], "elements": "Si Si O O O Si O Si Si O O Si O O Si O O O O O O Si O O Si Si Si Si O O O Si O O O O Si O Si O O O O O Si O O O Si O O Si O Si O O Si O O O Si O Si O O O O O Si O Si O O O O Hf O Hf O Hf O O Hf O Hf Hf O O Hf O O O Hf O Hf O Hf O O O Hf O Hf O Hf Hf O Hf O O O O O O O O O O O O Hf O O O O Hf Hf O O Hf O O O Hf Hf Hf O Hf O O Hf O O O O Pb O O O Pb Pb Sm O O O O Pb Pb Pb O Sm", "tags": "01101100010001111011011010111101100111011111110010010011101000001100010021211111222212222112121221111122111221211121212122121212122221222111221111111111111111111", "positions_angstrom": [[5.265, 9.789, 6.492], [7.548, 5.757, 9.488], [0.823, 5.982, 14.157], [4.364, 3.748, 6.897], [8.631, 5.274, 10.597], [0.778, 6.49, 12.634], [2.082, 4.79, 7.547], [4.171, 7.804, 8.505], [0.012, 1.104, 7.219], [4.608, 1.189, 12.108], [4.382, 6.175, 8.225], [0.307, 8.926, 6.227], [2.952, 1.602, 7.702], [9.647, 0.991, 14.342], [8.927, 8.358, 11.691], [4.004, 2.063, 14.455], [6.655, 5.432, 12.427], [5.263, 8.869, 7.869], [6.069, 3.111, 13.421], [9.291, 9.887, 12.216], [6.665, 4.502, 9.017], [3.395, 7.076, 11.319], [1.803, 2.933, 9.38], [0.81, 10.486, 6.33], [9.651, 9.932, 13.922], [8.231, 9.89, 6.464], [2.112, 10.114, 14.162], [6.306, 6.858, 11.775], [3.111, 5.567, 10.789], [2.022, 0.631, 12.852], [0.596, 0.721, 8.717], [5.267, 1.709, 13.541], [3.499, 4.871, 13.266], [3.448, 6.298, 5.856], [4.139, 8.991, 5.566], [7.391, 8.024, 12.11], [3.017, 1.356, 11.815], [7.105, 2.976, 11.052], [2.056, 1.378, 9.035], [2.024, 7.426, 12.109], [9.186, 8.347, 10.069], [0.668, 9.332, 14.102], [6.459, 6.754, 10.155], [0.559, 5.192, 11.62], [10.033, 4.43, 10.628], [2.586, 2.925, 11.803], [1.498, 8.148, 5.436], [10.365, 4.466, 9.024], [7.165, 3.889, 12.566], [6.758, 9.815, 5.806], [2.825, 8.132, 7.647], [5.917, 3.402, 9.956], [8.307, 6.558, 8.317], [2.994, 7.885, 6.039], [3.74, 8.034, 10.033], [2.747, 0.711, 10.313], [3.461, 4.307, 11.794], [8.932, 0.849, 6.856], [9.91, 7.335, 12.404], [9.318, 9.075, 5.538], [3.603, 5.219, 7.117], [0.397, 2.699, 7.108], [4.455, 2.186, 7.503], [5.073, 0.924, 6.666], [4.805, 3.871, 10.965], [10.006, 2.873, 11.11], [5.297, 2.321, 8.902], [10.45, 8.149, 7.646], [1.056, 3.74, 8.217], [4.794, 7.257, 12.172], [9.045, 8.014, 8.475], [8.076, 9.159, 7.897], [1.979, 5.994, 24.06], [6.895, 10.284, 18.391], [8.974, 5.994, 24.056], [8.919, 9.081, 18.338], [1.929, 7.245, 19.587], [3.773, 6.157, 19.851], [-0.025, 2.347, 18.755], [7.012, 0.895, 20.024], [8.968, 3.184, 24.116], [1.973, 0.743, 24.066], [0.226, 2.035, 23.694], [0.23, 0.782, 22.11], [9.016, 3.81, 18.311], [8.981, 9.873, 22.596], [8.979, 0.745, 24.068], [0.225, 3.508, 22.308], [3.727, 7.283, 23.692], [2.892, 1.702, 18.208], [0.29, 4.923, 18.365], [5.476, 8.433, 24.119], [7.348, 6.346, 19.922], [5.472, 0.743, 24.052], [5.442, 8.715, 18.837], [7.234, 0.776, 22.11], [1.977, 4.621, 22.589], [3.75, 4.48, 18.585], [1.958, 4.852, 20.439], [1.958, 10.091, 20.544], [5.681, 3.651, 18.732], [1.973, 2.164, 20.351], [8.972, 4.619, 22.59], [7.212, 6.03, 22.11], [0.259, 6.192, 19.995], [3.568, 0.777, 19.963], [8.6, 3.857, 13.192], [5.47, 4.623, 22.593], [1.979, 3.186, 24.117], [5.523, 7.383, 20.332], [1.977, 8.436, 24.118], [0.385, 10.101, 18.413], [9.179, 7.466, 19.955], [5.451, 10.082, 20.5], [7.231, 8.754, 22.307], [7.572, 2.47, 18.911], [5.472, 5.991, 24.071], [8.932, 10.432, 20.275], [3.714, 0.774, 22.105], [8.975, 4.858, 20.379], [5.477, 9.865, 22.589], [5.469, 3.184, 24.117], [9.92, 7.774, 17.239], [3.728, 8.75, 22.299], [7.233, 7.765, 18.364], [3.722, 2.034, 23.686], [1.91, 3.494, 18.766], [3.724, 3.498, 22.291], [5.576, 4.884, 20.398], [7.226, 7.283, 23.694], [0.23, 8.754, 22.297], [0.231, 6.031, 22.105], [7.219, 3.504, 22.298], [0.416, 0.782, 20.051], [0.229, 7.287, 23.688], [1.978, 9.872, 22.591], [3.731, 6.027, 22.108], [3.74, 1.566, 16.385], [1.969, 3.237, 16.49], [4.236, 7.194, 18.164], [7.222, 2.037, 23.688], [8.982, 8.433, 24.12], [8.972, 2.931, 16.539], [7.275, 4.991, 18.323], [3.734, 9.796, 18.605], [8.744, 1.189, 10.612], [6.339, 0.633, 14.083], [8.624, 8.885, 14.536], [2.073, 0.449, 15.572], [9.151, 6.893, 15.443], [10.561, 3.071, 13.665], [7.156, 1.239, 16.362], [8.873, 10.443, 16.843], [5.38, 2.711, 16.956], [5.249, 2.061, 19.887], [3.382, 9.177, 14.058], [2.759, 5.142, 15.383], [5.456, 9.05, 14.735], [2.104, 8.479, 17.67], [5.035, 10.556, 16.324], [0.166, 1.245, 16.67]]}, "notes_on_the_results": {"known_limit": "Where our DFT code holds a lanthanide's 4f shell in the core, it uses pslibrary's PAW files with an added f projector. That projector was set by agreement with VASP, so a repeat in VASP isn't wholly independent. "}, "run_times": ["melt and quench of 2 cells with the learned potential PET-MAD, 64 runs (161 atoms): 2,015 to 6,331 s each on 4 vCPUs (AMD EPYC, Intel Xeon).", "r²SCAN relaxation in our DFT code, 127 runs (161 atoms): 126 to 974 s each on 16 vCPUs (AMD EPYC, Intel Xeon).", "HSE06 single point in our DFT code, 4 runs (161 atoms): 677 to 1,255 s each on 16 vCPUs (AMD EPYC, Intel Xeon)."]}